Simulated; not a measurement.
{"formula": "FeZr6N4", "space_group": "Cmcm", "property": "electric field gradients and quadrupole couplings", "method": {"name": "r²SCAN", "program": "dft", "known_error": "In our tests on 74 crystals, none a known magnet or with a U, 83 quadrupole couplings lay typically 10% from the measured ones, but small ones can be far off, and in four salts with nearly degenerate d orbitals Fe's Mössbauer splittings were mostly 1.6 to 3 times too large."}, "notes": ["The gradients are for atoms at rest. Vzz is the tensor's principal value of largest size. A coupling is the size of eQVzz/h, for the isotope's tabulated quadrupole moment Q (Stone, IAEA, INDC(NDS)-0833, 2021). A site's number counts its element's sites in the structure's order.", "The gradients are those of the magnetic state, whose order, uneven filling of the orbitals or slight distortion can give a site a gradient or an asymmetry that the structure's symmetry forbids. Where it makes a site's atoms differ, the largest is given. An NQR line leaves out the hyperfine field of that order, which would split it.", "The remaining notes are on the crystal's structure and ground state.", "r²SCAN can give a metal moments that are too large, or that the real one lacks, and can choose the wrong order."], "caution": "Some of these results are doubtful; see the notes after them.", "values": {"sites": {"Fe": {"Vzz_1e21_V_per_m2": 3.75, "asymmetry": 0.99}, "Zr1": {"Vzz_1e21_V_per_m2": -3.32, "asymmetry": 0.07, "isotope": "91Zr", "quadrupole_coupling_size_MHz": 14.1, "highest_NQR_line_MHz": 4.23}, "Zr2": {"Vzz_1e21_V_per_m2": 3.0, "asymmetry": 0.94, "isotope": "91Zr", "quadrupole_coupling_size_MHz": 12.8, "highest_NQR_line_MHz": 3.41}, "Zr3": {"Vzz_1e21_V_per_m2": -1.45, "asymmetry": 0.04, "isotope": "91Zr", "quadrupole_coupling_size_MHz": 6.16, "highest_NQR_line_MHz": 1.85}, "Zr4": {"Vzz_1e21_V_per_m2": 2.96, "asymmetry": 0.41, "isotope": "91Zr", "quadrupole_coupling_size_MHz": 12.6, "highest_NQR_line_MHz": 3.66}, "N1": {"Vzz_1e21_V_per_m2": -0.33, "asymmetry": 0.59, "Vzz_axis": "at 50° to its shortest bond (to Zr)", "isotope": "14N", "quadrupole_coupling_size_MHz": 0.165, "highest_NQR_line_MHz": 0.148}, "N2": {"Vzz_1e21_V_per_m2": -0.23, "asymmetry": 0.42, "Vzz_axis": "along c", "isotope": "14N", "quadrupole_coupling_size_MHz": 0.115, "highest_NQR_line_MHz": 0.099}}}, "structure": {"cell": {"a": 3.275, "b": 10.957, "c": 17.116}, "sites": [["Fe", "4c", 0, 0.163, 0.25], ["Zr", "4a", 0, 0, 0], ["Zr", "4c", 0, 0.8407, 0.25], ["Zr", "8f", 0, 0.2741, 0.0819], ["Zr", "8f", 0, 0.4572, 0.6553], ["N", "8f", 0, 0.094, 0.6197], ["N", "8f", 0, 0.362, 0.5385]], "relaxed_in": "r²SCAN", "starting_structure": "a guess, made by putting other elements into a known structure and scaling its cell"}, "ground_state": {"method": "r²SCAN", "program": "dft", "energy_above_hull_meV_per_atom": 26, "magnetic_order": "antiferromagnetic"}, "notes_on_the_results": {"notes": ["At N1, a coarser mesh of k-points changes the gradient by 6%.", "At N2, a coarser mesh of k-points changes the gradient by 21%.", "By Löwdin's projections, N1's p orbital along the axis of Vzz holds 1.42 electrons, and the two across it 1.41 each on average; N2's p orbital along the axis of Vzz holds 1.41 electrons, and the two across it 1.42 each on average. These counts move charge from anions to cations, so they compare only between sites with like neighbours, and to about 0.03 electron. In our tests an imbalance of under 0.2 electron followed the gradient poorly.", "At Fe, Zr1, Zr2, Zr3 and Zr4, a coarser mesh of k-points may change the gradient by up to a quarter, or by 0.04 × 10²¹ V/m² where it is small.", "Where the asymmetry is near 1, Vzz's sign and axis say little."]}, "run_times": {"this_property": ["r²SCAN single point with electric field gradients, 2 runs (44 atoms, spin-polarised): 2.5 min (192 k-points) and 2.7 min (84 k-points) on 16 vCPUs (Intel Xeon).", "r²SCAN single point (44 atoms, 192 k-points, spin-polarised): 5.1 min on 16 vCPUs (Intel Xeon).", "Together these used 2.7 vCPU-hours."]}}